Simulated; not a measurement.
{"formula": "La4PtN2", "space_group": "Cmcm", "property": "electric field gradients and quadrupole couplings", "method": {"name": "r²SCAN", "program": "dft", "known_error": "In our tests on 74 crystals, none a known magnet or with a U, 83 quadrupole couplings lay typically 10% from the measured ones, but small ones can be far off, and in four salts with nearly degenerate d orbitals Fe's Mössbauer splittings were mostly 1.6 to 3 times too large."}, "notes": ["Spin–orbit coupling is left out, which can move the gradients at and beside Pt. In our tests it moved some heavy elements' by next to nothing, and Bi's in Bi₂Se₃ by over half.", "The gradients are those of the magnetic state, whose order, uneven filling of the orbitals or slight distortion can give a site a gradient or an asymmetry that the structure's symmetry forbids."], "caution": "Some of these results are doubtful; see the notes after them.", "values": {"sites": null}, "structure": {"cell": {"a": 3.83, "b": 12.618, "c": 13.251}, "sites": [["La", "4a", 0, 0, 0], ["La", "4c", 0, 0.4325, 0.25], ["La", "8f", 0, 0.2714, 0.6091], ["Pt", "4c", 0, 0.1061, 0.25], ["N", "8f", 0, 0.3651, 0.0557]], "relaxed_in": "r²SCAN", "starting_structure": "a calculated one from the Alexandria database"}, "ground_state": {"method": "r²SCAN", "program": "dft", "energy_above_hull_meV_per_atom": 87, "magnetic_order": "ferromagnetic", "kind_of_order_is_decided_in_this_method": false}, "notes_on_the_results": {"notes": ["The gradients are for atoms at rest. Vzz is the tensor's principal value of largest size, in 10²¹ V/m², and η its asymmetry. C_Q is the size of eQVzz/h, for ¹⁴N, which has spin 1 and Q = +20.44 mb (Stone, IAEA, INDC(NDS)-0833, 2021). A site's number counts its element's sites in the structure's order. None is given as a value, since a gradient at N didn't settle.", "The gradient at N didn't settle, since its Vzz of about −0.25 changes by 0.11 on a coarser mesh of k-points.", "Vzz at other sites: La1 +25.6, La2 −21.6, La3 +6.67, Pt +28.8. Vzz at La3 is unsure, since it changes much with the k-points. Vzz at Pt is unsure, since it's what is left of large parts that cancel, on which our codes have disagreed.", "At another element's site that isn't called unsure, a coarser mesh of k-points may change the gradient by up to a quarter, or by 0.04 × 10²¹ V/m² where it is small.", "The remaining notes are on the crystal's structure and ground state.", "The magnetic order is undecided, since a rougher run with opposed spins, which are slight within the atomic spheres, ended near or below parallel spins and wasn't followed up. DFT often gives a metal weak moments that the real one lacks, so this one's may not be real."]}, "run_times": {"this_property": ["r²SCAN single point with electric field gradients, 2 runs (14 atoms, spin-polarised): 82 s (640 k-points) and 87 s (324 k-points) on 16 vCPUs."]}}